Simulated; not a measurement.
{"formula": "RbBF4", "space_group": "Pnma", "property": "elastic stiffness", "method": {"name": "r²SCAN, from the stresses under strains of about 1% with the atoms relaxed, at 0 K", "program": "our DFT code", "known_error": "In our tests of r²SCAN on semiconductors and insulators without moments, the bulk modulus was typically 6% from the measured one (167 crystals), and the shear modulus 4%, mostly too high (57)."}, "notes": ["The constants are the independent ones, in Voigt's notation, with x along a and y in the plane of a and b.", "The first three moduli are a polycrystal's, as Hill's means of Reuss's and Voigt's bounds, and they give the sound speeds and the Debye temperature. The hydrostatic bulk modulus is a single crystal's, in the limit of zero pressure. The minimum conductivity is Cahill's estimate of what vibrations alone would carry in the same solid fully disordered, at high temperature, and isn't the crystal's.", "An elastically stable crystal can still have unstable vibrations.", "The remaining notes are on the crystal's structure and ground state.", "The gap of a halide in r²SCAN is typically 25 to 35% too narrow, by our tests."], "caution": "Some of these results are doubtful; see the notes after them.", "values": {"bulk_modulus_GPa": 20.2, "shear_modulus_GPa": 7.2, "young_modulus_GPa": 19.2, "poisson_ratio": 0.34, "elastically_stable": true, "elastic_constants_GPa": {"C11": 33.1, "C12": 21.1, "C13": 9.7, "C22": 28.1, "C23": 11.2, "C33": 37.2, "C44": 2.8, "C55": 10.0, "C66": 10.3}, "density_g_per_cm3": 3.15, "hydrostatic_bulk_modulus_GPa": 20.2, "bulk_modulus_bounds_GPa": [20.2, 20.2], "shear_modulus_bounds_GPa": [6.0, 8.4], "universal_anisotropy_index": 2.0, "bulk_over_shear_modulus": 2.82, "young_moduli_along_x_y_z_GPa": [17.2, 13.9, 32.6], "linear_compressibilities_along_x_y_z_per_TPa": [13.1, 18.6, 17.9], "longitudinal_sound_speed_km_per_s": 3.07, "transverse_sound_speed_km_per_s": 1.51, "mean_sound_speed_km_per_s": 1.69, "debye_temperature_K": 204, "minimum_lattice_thermal_conductivity_W_per_m_K": 0.55}, "structure": {"cell": {"a": 9.089, "b": 5.514, "c": 7.246}, "sites": [["Rb", "4c", 0.1858, 0.25, 0.1601], ["B", "4c", 0.0617, 0.25, 0.6934], ["F", "4c", 0.173, 0.25, 0.5599], ["F", "4c", 0.4228, 0.25, 0.8882], ["F", "8d", 0.0772, 0.0428, 0.8057]], "relaxed_in": "r²SCAN", "starting_structure": "a calculated one from the Materials Project"}, "ground_state": {"method": "r²SCAN", "program": "our DFT code", "energy_above_hull_meV_per_atom": 0, "magnetic_order": "none"}, "notes_on_the_results": {"notes": ["The crystal is so anisotropic that its polycrystal's shear modulus, and what follows from that, is only a rough guide.", "The remaining notes are on the crystal's structure and ground state.", "Only estimates put some other structures of this formula higher, so one may still be lower. They rest partly on a stored DFT result in ABINIT's r²SCAN, shifted by a fit to the scale of our DFT code's r²SCAN, and partly on a structure that a learned potential relaxed, and DFT didn't."]}, "run_times": {"this_property": ["Our DFT code, r²SCAN relaxation in a fixed cell for the elastic constants, 7 runs (24 atoms, 48 k-points): from 12 s (2 steps) to 29 s (6 steps) on 16 vCPUs (AMD EPYC), summing to 2.2 min."]}}